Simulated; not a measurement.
{"film": "amorphous In–Ga–Zn oxide (In:Ga:Zn = 1:4:1)", "defect": "one Cl in place of an O", "series": "Cl atoms in place of O in amorphous In–Ga–Zn oxide (In:Ga:Zn = 1:4:1), from site to site", "method": "Plane-wave PAW DFT in our DFT code, at the one k-point (¼, ¼, ¼) and at the film's own fixed lattice. r²SCAN found the structures, with the middle of a smooth cutoff at 330 eV in the searches and then at 540 eV. HSE06, DD-PBE0 and HISS are single points at those structures, at 510 eV. DD-PBE0 has 1/ε∞ = 0.294 of exact exchange, by the film's calculated ε∞, and HISS is a double range-separated hybrid. An even number of electrons was relaxed without spin, and then tested for a lower magnetic state in r²SCAN, but not in the hybrids. \"HSE06, relaxed\" is no single point, but has each structure converged again in HSE06. At each charge DFT relaxed starting structures about the site. Where a first round of those gave a form of the wanted sort, with an even number of electrons, a learned potential proposed more. The lowest form of that sort was taken, which needn't be the lowest in the cell. Where hops were searched, it then settled, step by step, into any lower minimum that it reaches with its charge kept, either over less than 0.2 eV or, if that minimum is no hop away, by a way no higher than its lowest hop. The film wasn't annealed about it. At +1 it's the ion Cl⁻ at the chosen O's site, or within 2.5 Å of it. At −1, r²SCAN searched for a form that traps two further electrons on metals, of which one lies within 4.2 Å of that site or of the ion. Where there is none, or the level (+1/−1) lies over the conduction edge, it's a shallow donor as far as this search shows, and any such trap is at most metastable. Its starts had the ion at or beside its site, so that form and level are for an ion that has had no time to diffuse away. Parting into a neutral vacancy and a distant ion is often lower, and is estimated apart, where both were calculated. That adds the vacancy's formation energy to that of the added ion that is its cell's lowest in r²SCAN, with no interaction or barrier. Charge 0 wasn't searched, since all three traps of one electron that we tested gave it to the band in a larger cell. A formation energy has the Fermi level at the same method's conduction edge, counts Cl from ½Cl₂ and O from ½O₂ at rest, and has Kumagai and Oba's correction for a charge's images. A level (q/q′) is the Fermi level at which those charges' lowest forms tie. Unless they say otherwise, levels are counted from the same method's conduction edge in the perfect cell, with its atoms at rest, so a positive one is in the band. The valence edge is that cell's highest filled level, and a level under it means that the holes would rather be in the band. Two charges' forms may lie at different places, and what is calculated from both then includes the energy of that move. The edges are from a 2×2×2 mesh through Γ. Electrons that spread over more than a quarter of the atoms are the band's, and give no value. Atoms' charges and spins, lengths and harmonic wavenumbers are r²SCAN's, the last with all but the defect's own atoms held. A free energy adds the ideal gases, those atoms' modes and an O₂'s spin states, less the chosen O's three modes for each O of the film that those atoms include or replace, and no other change in the film's vibrations or edges. To see whether the glass itself had relaxed, each of r²SCAN's forms was undone and relaxed, which can miss a gain. A form one hop away wasn't, and may include one. It's the end of a hop that was recorded, and others may end lower. In, Ga and Zn count as bonded to O, F or N within 2.65, 2.35 and 2.5 Å, and to Cl within 0.35 more. Two anions are bonded within 2.1 Å, or 2.3 with Cl. A metal's count of O leaves out an added O₂. Its bond to O is broken or made if it passes that length by 0.15 Å on both sides. Coordinates are in Å from the middle of the defect's anions, or from the O that has most of a lone hole, as are a form's distances to the chosen site and to other forms. The film's change leaves out any atom that is added or taken out, with its bonds.", "film's_making": "The film is modelled by 8 cubic, periodic and stoichiometric cells of 174 atoms, with no surface and no hydrogen of their own. A learned potential cooled each from a melt, at 10 K/ps from 1,900 to 700 K, at no pressure. r²SCAN relaxed the cells to zero pressure, though a cube keeps a shear stress of about 1 GPa, and aged them: it put a vacancy (neutral, and +2) or a proton at each O, or a hydride beside each metal atom, relaxed, undid that and relaxed again, and kept any form that was over 0.04 eV lower with no O–O or metal–metal bond. A wider search can still find lower ones. A sputtered or ALD film isn't made so, and its structure may differ.", "known_errors": "At 30 sites of ten such defects in three compositions, r²SCAN's search was repeated with up to twice the starts and other random shakes. Of their 55 forms, 51 kept their energy within 0.05 eV. The other four differed by 0.3 to 0.5 eV (20 to 35% of r²SCAN's mean gap), two each way, so a search can miss a lower form. The two that fell were among the five traps beside F or Cl, so the level (+1/−1) may well be too high, there by 0.15 eV. In cells four times as large, relaxed again in r²SCAN at the lower cutoff and with no new search, 55 formation energies moved by 0.13 eV, and 39 levels by 0.12 (root mean squares; both about 9% of that gap). Those of charged added O, of two holes and of two trapped electrons moved by up to 0.5. At the same structures, 16 r²SCAN levels differed in VASP by 0.04 eV, and 47 formation energies by 0.08 (root mean squares; 3 and 6% of that gap). At 15 sites this defect's formation energy at +1 was higher there, by 0.13 eV (9%) on average, for a reason that we haven't traced. From each method's conduction edge, 27 two-electron levels of added O, and of N, F or Cl in an O's place, lay on average 0.60 eV higher in r²SCAN than in the RPA with G₀W₀'s edge, and 0.42 higher in HSE06 (20 and 14% of G₀W₀'s gap). DD-PBE0's and HISS's differed from the RPA's by 2 and 4% of it (root mean squares).", "lab_check": "No energy or level of this defect in an amorphous film was compared with a measurement, so those and their trends with composition are unchecked. In crystals, the enthalpies of making ZnCl₂, GaCl₃ and InCl₃ from their metals' oxides and Cl₂, with O₂ given off, were compared with measured ones, at 298 K and with r²SCAN's harmonic modes. HSE06's were 0.06 eV off for each Cl (a root mean square; 25% of these small enthalpies), within our bar of 0.2 eV, r²SCAN's 28%, DD-PBE0's 24% and HISS's 9%. HSE06's changes between metals were off by 12% of the measured changes, within our bar of 50%. None has dispersion, which would lower these open crystals, so errors may cancel there. HSE06's gap of amorphous InGaZnO₄ is 21% under measured ones, and DD-PBE0's and HISS's are 8 to 9% over.", "cell": {"atoms": "In12 Ga48 Zn12 O102", "side_Å": 12.91, "film's_density_g/cm³": 5.53}, "site": "cell 1, site 158 (InGa2), an O that was chosen at random, apart from its cell's others", "that_O_in_the_perfect_film": {"its_metals_(and_how_many_O_each_has)": "Ga at 1.83 Å (4 O), Ga at 1.87 Å (5 O), In at 2.25 Å (6 O)", "Bader_charge_e": -1.32, "electron's_potential_energy_over_the_mean_at_O_eV": 0.14, "atoms_within_3.5_Å_of_it_xyz": "O 0.00 0.00 0.00; Ga 1.74 0.35 -0.46; Ga -1.64 -0.34 -0.84; In -0.55 -0.13 2.18; O -2.13 -1.07 1.12; O 1.81 0.33 -2.31; O -0.59 2.90 0.33; O 0.97 1.30 2.50; O 2.86 -0.24 0.88; O 2.22 2.09 0.00; Ga 0.97 2.68 1.26; O -2.97 0.96 -0.28; O -1.82 0.55 -2.57; O -2.05 -2.08 -1.39; O 0.74 -1.68 2.68; O 0.78 -2.72 -1.77; Ga -2.28 2.37 0.75; O -2.09 1.40 2.36"}, "cell's_gap_eV": {"r²SCAN": 2.08, "HSE06": 3.2, "DD-PBE0": 4.34, "HISS": 4.18, "HSE06, relaxed": 3.25}, "calculated_static_permittivity_in_the_correction": 11.9, "charges": [{"charge": "+1", "starting_structures": "22", "it_is": "a chloride ion", "its_anions": [{"atom": "Cl", "its_metals_(and_how_many_O_each_has)": "Ga at 2.34 Å (4 O), Ga at 2.49 Å (4 O), In at 2.73 Å (5 O)", "Bader_charge_e": -0.67}], "from_the_chosen_site_Å": 0.45, "film's_change": {"furthest_move": "Ga by 0.99 Å", "move_over_0.5_Å": "1 Ga", "bonds_made": "1 Ga–O"}, "atoms_within_3.5_Å_xyz": "Cl 0.00 0.00 0.00; Ga -2.22 -0.09 -0.75; Ga 2.40 0.38 -0.52; In -0.90 0.14 2.58; O -2.39 -0.72 1.29; O 1.72 0.68 -2.25; O 0.54 -2.46 -1.69; O 2.15 2.20 0.05; O 2.87 0.03 1.22; Ga 0.86 2.73 1.31; O 0.71 1.48 2.68; O -0.75 3.08 0.48; Ga 1.36 -1.15 -2.73; O 0.45 -1.41 2.91; O -2.41 -1.86 -1.19; Ga 2.14 -1.35 2.17; O -2.30 0.81 -2.42; O 2.93 -1.38 -1.32", "its_own_atoms'_wavenumbers_cm⁻¹": [290, 218, 123], "formation_energy_eV": {"r²SCAN": 1.68, "HSE06": 2.08, "DD-PBE0": 2.57, "HISS": 2.64, "HSE06, relaxed": 2.13}, "of_which_the_images'_correction_in_r²SCAN_eV": 0.11, "to_add_for_a_free_energy_eV": {"against": "1 bar of Cl₂ and 0.2 bar of O₂", "100 °C": -0.04}}, {"charge": "−1", "starting_structures": "57, of which 22 shared their charge with a band, or had no bond to hold it", "it_is": "a chloride ion, with two electrons trapped near it", "its_anions": [{"atom": "Cl", "its_metals_(and_how_many_O_each_has)": "Ga at 2.32 Å (4 O), In at 2.64 Å (5 O)", "Bader_charge_e": -0.67}], "trapped_electrons": {"of_the_highest_filled_level": "Ga with 3 O has 22% (and gains 0.73 e), Ga with 3 O has 15% (and gains 0.52 e)", "closest_of_those_metals": "Ga–Ga at 2.50 Å, against 3.40 in the perfect film"}, "from_the_chosen_site_Å": 0.54, "film's_change": {"furthest_move": "O by 2.40 Å", "move_over_0.5_Å": "4 O, 1 Zn, 2 Ga and 1 In", "bonds_broken": "3 Ga–O and 3 Zn–O", "bonds_made": "1 Ga–O and 3 Zn–O"}, "atoms_within_3.5_Å_xyz": "Cl 0.00 0.00 0.00; Ga 2.21 0.50 -0.48; In -0.88 0.24 2.47; O 1.68 0.83 -2.28; O 0.54 -2.35 -1.74; O -2.51 -0.74 1.61; O 2.93 0.17 1.19; O 0.70 1.62 2.62; O 2.14 2.36 0.01; O 0.54 -1.24 2.90; O -2.44 -1.57 -1.39; Ga 1.33 -0.99 -2.75; Ga 0.84 2.88 1.26; Ga -2.77 0.23 -1.78; Ga 2.23 -1.20 2.18; O -0.71 3.27 0.36; O -3.08 1.35 -0.24; O 2.89 -1.25 -1.36", "its_own_atoms'_wavenumbers_cm⁻¹": [274, 224, 120], "trapped_electrons'_Kohn–Sham_level_from_the_conduction_edge_eV": {"r²SCAN": -1.11, "HSE06": -1.86, "DD-PBE0": -2.9, "HISS": -2.54, "HSE06, relaxed": -1.91}, "formation_energy_eV": {"r²SCAN": 3.18, "HSE06": 3.16, "DD-PBE0": 2.74, "HISS": 3.05, "HSE06, relaxed": 3.11}, "of_which_the_images'_correction_in_r²SCAN_eV": 0.08, "to_add_for_a_free_energy_eV": {"against": "1 bar of Cl₂ and 0.2 bar of O₂"}}], "between_the_charges'_forms_in_r²SCAN_Å": {"+1 and −1": 0.2}, "levels_from_the_conduction_edge_eV": {"(+1/−1)": {"r²SCAN": 0.75, "HSE06": 0.54, "DD-PBE0": 0.09, "HISS": 0.21, "HSE06, relaxed": 0.49}}, "stablest_of_these_charges_at_the_conduction_edge,_before_any_hop": {"r²SCAN": "+1", "HSE06": "+1", "DD-PBE0": "+1", "HISS": "+1", "HSE06, relaxed": "+1"}, "those_methods_agree_on_it": true, "formation_energy_of_this_site's_bare_vacancy,_before_any_settling_elsewhere,_by_charge_eV": {"+2": {"r²SCAN": 4.5, "HSE06": 4.86, "DD-PBE0": 5.92, "HISS": 6.1, "HSE06, relaxed": 4.94}, "0": {"r²SCAN": 4.15, "HSE06": 4.01, "DD-PBE0": 4.12, "HISS": 4.49, "HSE06, relaxed": 4.01}}, "energy_of_filling_it_from_½Cl₂,_with_electrons_at_the_conduction_edge_eV": {"from charge 0 to +1": {"r²SCAN": -2.47, "HSE06": -1.93, "DD-PBE0": -1.56, "HISS": -1.85, "HSE06, relaxed": -1.89}, "from charge +2 to +1": {"r²SCAN": -2.82, "HSE06": -2.78, "DD-PBE0": -3.36, "HISS": -3.46, "HSE06, relaxed": -2.81}}, "if_it_parts_into_that_vacancy_and_a_distant_ion": {"added_ions_compared_in_this_cell": 1, "formation_energy_of_the_lowest_at_−1_eV": {"r²SCAN": -1.78, "HSE06": -1.73, "DD-PBE0": -2.31, "HISS": -2.44, "HSE06, relaxed": -1.76}, "its_sum_with_the_neutral_vacancy's_eV": {"r²SCAN": 2.37, "HSE06": 2.29, "DD-PBE0": 1.81, "HISS": 2.05, "HSE06, relaxed": 2.25}, "that_sum_over_the_searched_form_at_−1_eV": {"r²SCAN": -0.81, "HSE06": -0.87, "DD-PBE0": -0.93, "HISS": -1.0, "HSE06, relaxed": -0.86}, "level_(+1/−1)_with_that_sum,_from_the_conduction_edge_eV": {"r²SCAN": 0.35, "HSE06": 0.1, "DD-PBE0": -0.38, "HISS": -0.29, "HSE06, relaxed": 0.06}}, "notes": ["In r²SCAN, HSE06, DD-PBE0, HISS and relaxed HSE06 it's a shallow donor here, unless the ion can leave its site behind, and this form at −1 is at most metastable."], "note_on_the_runs": "A run of rough relaxations has up to four, with the time of all and the steps of the longest.", "run_times": ["rough r²SCAN relaxations of a search, in our DFT code, 32 runs (174 atoms): 130 to 5,257 s each on 4 vCPUs (AMD EPYC, Intel Xeon).", "relaxations with a learned potential, and not DFT (174 atoms): 6 s on one shared H100.", "r²SCAN relaxation and single point, in our DFT code, 3 runs (174 atoms): 174 to 578 s each on 8 vCPUs (AMD EPYC, Intel Xeon).", "single points in HSE06, DD-PBE0, HISS, with the search for lower states, in our DFT code, 2 runs (174 atoms): 42 to 65 s each on one H100.", "HSE06 relaxation and single point, in our DFT code, 2 runs (174 atoms): 35 to 36 s each on one H100.", "r²SCAN force constants by finite differences, in our DFT code, 3 runs (174 atoms): 186 to 675 s each on 8 vCPUs (AMD EPYC, Intel Xeon).", "the molecule Cl₂ in each method, with its modes, in our DFT code (2 atoms): 507 s on 8 vCPUs (Intel Xeon).", "the molecule O₂ in each method, in our DFT code (2 atoms): 68 s on one H200.", "rough r²SCAN relaxations of a search, in our DFT code (174 atoms): 8 s on one H200.", "r²SCAN relaxation and single point, in our DFT code (174 atoms): 13 s on one H100.", "single points in HSE06, DD-PBE0, HISS, with the search for lower states, in our DFT code (174 atoms): 50 s on one H200.", "HSE06 relaxation and single point, in our DFT code (174 atoms): 20 s on one H200.", "single points in r²SCAN, HSE06, DD-PBE0, HISS, with the search for lower states, in our DFT code (174 atoms): 117 s on one H200.", "single points in HSE06, with the search for lower states, in our DFT code (174 atoms): 35 s on one H200."]}